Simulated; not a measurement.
{"formula": "CuAu3Te2", "space_group": "R-3m", "property": "band gap", "method": {"name": "HSE06, without phonons or spin–orbit coupling, but for the values that name the coupling", "program": "dft", "known_error": "In our tests on 80 compounds of Cu or Ag, HSE06 missed the measured gap by 0.35 eV on average, and was usually too narrow."}, "notes": ["The change that spin–orbit coupling makes to the gap is from HSE06 made self-consistent with it.", "Coordinates of k are in the reciprocal axes of the conventional cell."], "structure": {"cell": {"a": 7.945, "c": 8.833}, "sites": [["Cu", "3a", 0, 0, 0], ["Au", "9d", 0.5, 0, 0.5], ["Te", "6c", 0, 0, 0.3023]], "relaxed_in": "r²SCAN+rVV10", "starting_structure": "a calculated one from the Open Quantum Materials Database"}, "values": {"band_gap_eV": 1.47, "gap_type": "indirect", "valence_top_at": "zone-boundary point k = (0.5, 0, 0.5)", "conduction_bottom_at": "Γ", "least_direct_gap_eV": 1.75, "least_direct_gap_at": "Γ", "band_gap_with_spin_orbit_eV": 1.26, "least_direct_gap_with_spin_orbit_eV": 1.46}, "ground_state": {"method": "r²SCAN+rVV10", "program": "dft", "energy_above_hull_meV_per_atom": 88, "band_gap_eV": 1.01, "band_gap_with_spin_orbit_eV": 0.79, "magnetic_order": "none"}, "run_times": {"this_property": ["HSE06 single point with band energies, 2 runs (6 atoms): 9 s (3×3×3 k-mesh, bands at 1 k-point) and 59 s (108 k-points, bands at 3 k-points) on 16 vCPUs.", "HSE06+SOC single point with band energies (6 atoms, 3×3×3 k-mesh, bands at 1 k-point): 74 s on 16 vCPUs (AMD EPYC).", "Together these used 38 vCPU-minutes."]}}